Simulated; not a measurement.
{"formula": "HoCo2In", "space_group": "Pmma", "property": "plasma frequency and Fermi velocity", "method": {"name": "r²SCAN", "program": "Our DFT code and BoltzTraP2 26.3.1", "known_error": "In our tests on 28 metals, its plasma frequencies missed the measured ones by 13% in the median and were mostly too high, most of all in the magnets Fe and FeSn, at 1.7 and 2.6 times the measured."}, "notes": ["BoltzTraP2 interpolated the bands from 880 irreducible k-points. The sums over the Fermi surface are at 300 K, without spin–orbit coupling. The plasma frequency is Drude's, unscreened. All electrons are taken to have one mean free path λ, which isn't calculated. Correlations that make electrons heavier are left out.", "These are the figures of the magnetic order that is given, and can change much with that order.", "The remaining notes are on the crystal's structure and ground state.", "Ho is calculated as trivalent, with its 4f electrons held in the core, so their moment and levels are left out. Its PAW file is pslibrary's, regenerated with an added f projector that was set by agreement with VASP.", "r²SCAN puts the magnetic metals Cr, Fe and Co too low in energy beside many of their compounds, so one that has been made can seem unstable, most of all where that element is among its competing phases.", "r²SCAN can give a metal moments that are too large, or that the real one lacks, and can choose the wrong order."], "caution": "The crystal's structure or ground state is in some doubt; see the notes after the results.", "values": {"plasma_frequency_eV": 2.69, "rms_fermi_velocity_1e5_m_per_s": 3.08, "resistivity_times_mean_free_path_1e-16_ohm_m2": 22.6, "lowest_plasma_frequency_eV": 1.22, "highest_plasma_frequency_eV": 3.59, "resistivity_times_mean_free_path_along_best_axis_1e-16_ohm_m2": 14.1, "resistivity_times_mean_free_path_along_worst_axis_1e-16_ohm_m2": 102}, "structure": {"cell": {"a": 4.958, "b": 3.982, "c": 7.231}, "sites": [["Ho", "2e", 0.25, 0, 0.2882], ["Co", "2b", 0, 0.5, 0], ["Co", "2e", 0.25, 0, 0.9161], ["In", "2f", 0.25, 0.5, 0.6461]], "relaxed_in": "r²SCAN", "starting_structure": "a calculated one from the Materials Project"}, "ground_state": {"method": "r²SCAN", "program": "our DFT code", "energy_above_hull_meV_per_atom": 4, "magnetic_order_without_4f_moments": "antiferromagnetic", "kind_of_order_is_decided_in_this_method": false}, "notes_on_the_results": {"notes": ["The plasma frequency is 3.59 eV along b, 2.70 along a and 1.22 along c, with a root mean square of 2.69. On their own k-mesh, these sums have 0.52 states per eV and atom at the Fermi level.", "The resistivity times λ is 14.1 × 10⁻¹⁶ Ω m² along b, 19.4 along a and 102 along c, with a harmonic mean of 22.6.", "The remaining notes are on the crystal's structure and ground state.", "The magnetic order is undecided, since the lowest states are too close to rank with confidence."]}, "run_times": {"this_property": ["Our DFT code, r²SCAN single point with band energies, 9 runs (16 atoms, 330 k-points, spin-polarised): from 34 s (bands at 60 k-points) to 80 s (bands at 320 k-points) on 16 vCPUs (AMD EPYC), summing to 8.8 min.", "BoltzTraP2, band interpolation and Boltzmann transport, 4 runs (16 atoms, 20 bands): from 4 s (60 irreducible k-points) to 8 s (880 irreducible k-points) on 4 vCPUs (Intel Xeon), summing to 21 s.", "Together these used 2.4 vCPU-hours."]}}